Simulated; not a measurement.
{"material": "amorphous Ti₆₂Zr₃₈ oxide", "nominal_atomic_percent": {"O": 66.67, "Ti": 20.67, "Zr": 12.67}, "how_its_cells_were_made": "The learned potential PET-MAD-S 1.6 cooled 6 melts of about 102 atoms (starting temperature 3300 to 3900 K) at 73 to 86 K/ps, with its pressure corrected to DFT's, to 45% of their starting temperature, and then to 300 K in a few ps. VASP, in r²SCAN+rVV10 without spin, then relaxed each glass's atoms and volume at 0 K. Springs kept the hot anions from pairing. So fast a quench leaves more disorder than a real glass has, and the composition may really crystallise or unmix.", "cell": "Number 6 of 6. One cell's values scatter about the glass's.", "atoms_in_the_cell": {"O": 68, "Ti": 21, "Zr": 13}, "structure": {"method": "A learned potential's quench, last relaxed in r²SCAN+rVV10 by our DFT code.", "cubic_cell_side_angstrom": 10.656, "positions_angstrom": {"O": [[5.87, 0.93, 7.86], [3.45, 9.39, 10.38], [3.99, 4.11, 9.76], [8.25, 9.39, 7.27], [9.06, 6.12, 0.86], [0.56, 4.49, 8.13], [3.57, 2.08, 8.33], [0.67, 8.0, 8.16], [0.21, 3.69, 3.0], [4.84, 1.02, 10.27], [2.43, 6.18, 1.91], [7.41, 1.61, 9.91], [2.89, 4.46, 7.24], [8.28, 0.04, 5.15], [9.43, 9.13, 1.74], [7.9, 1.46, 1.85], [10.15, 1.26, 0.58], [5.63, 9.35, 8.73], [1.0, 9.45, 0.27], [6.02, 3.03, 0.67], [3.06, 3.56, 1.66], [10.64, 1.6, 6.21], [3.24, 8.4, 8.03], [7.55, 4.61, 2.23], [8.93, 6.23, 8.73], [6.77, 4.7, 9.48], [8.5, 4.28, 6.71], [6.84, 10.07, 0.36], [0.28, 9.57, 6.17], [8.71, 8.77, 9.57], [8.21, 1.39, 7.28], [8.56, 7.18, 6.38], [4.36, 6.87, 3.73], [2.04, 1.06, 1.42], [9.89, 3.84, 0.9], [9.02, 8.54, 4.27], [7.12, 2.5, 5.11], [5.95, 9.92, 5.66], [6.73, 9.74, 3.01], [9.22, 3.37, 9.36], [2.9, 8.3, 5.22], [1.56, 8.58, 2.58], [2.12, 2.13, 4.4], [8.62, 5.62, 4.13], [5.12, 4.04, 3.76], [9.92, 0.29, 8.59], [4.99, 1.52, 2.36], [1.29, 2.16, 9.68], [4.56, 8.85, 2.05], [3.25, 6.82, 9.97], [5.04, 5.29, 1.41], [6.46, 7.65, 4.77], [0.61, 7.05, 10.54], [5.65, 6.81, 7.79], [6.33, 5.27, 5.57], [3.0, 10.57, 6.52], [2.42, 5.05, 4.7], [5.88, 3.66, 7.37], [10.61, 6.61, 2.97], [0.74, 6.76, 5.62], [1.83, 10.29, 8.68], [6.0, 7.43, 10.54], [6.96, 7.17, 2.19], [0.15, 3.93, 5.65], [4.82, 1.79, 5.59], [3.51, 10.42, 3.72], [1.59, 4.51, 10.52], [10.21, 1.06, 3.57]], "Ti": [[6.15, 1.14, 1.02], [5.72, 3.51, 5.5], [4.79, 3.35, 2.09], [7.63, 8.8, 5.52], [6.7, 0.99, 6.13], [8.78, 2.35, 0.34], [1.96, 8.96, 6.68], [1.92, 8.27, 9.62], [6.26, 8.67, 1.45], [0.11, 7.98, 1.48], [0.37, 2.46, 4.4], [2.52, 3.55, 8.79], [3.26, 5.42, 0.59], [9.39, 5.07, 2.45], [0.6, 0.43, 9.78], [9.65, 0.15, 6.6], [1.46, 5.04, 6.23], [9.39, 7.95, 8.18], [4.83, 7.69, 9.03], [9.67, 6.91, 4.81], [3.32, 0.96, 5.05]], "Zr": [[8.7, 10.52, 2.99], [6.95, 5.71, 0.53], [1.19, 2.83, 1.17], [9.74, 3.08, 7.42], [6.22, 5.88, 3.65], [4.83, 8.83, 4.19], [3.96, 0.01, 8.66], [5.51, 2.8, 9.19], [2.24, 6.79, 3.83], [2.76, 9.93, 1.62], [7.15, 5.42, 7.54], [10.31, 5.17, 9.93], [7.45, 10.39, 9.0]]}}, "density": {"method": "The volume that VASP's r²SCAN+rVV10 gave after the learned potential's quench.", "known_error": "It was 4% from the measured density (root mean square) in 45 oxide glasses and dense films.", "g_per_cm3": 4.5}, "thermal_conductivity": {"method": "Calculated by the harmonic theory of Allen and Feldman, in r²SCAN+rVV10 without spin, by our plane-wave PAW DFT code. That relaxed the cell's atoms again at its volume, to 0.003 eV/Å, and found its force constants by perturbation theory, at 500 eV and Γ. They were interpolated to 4×4×4 wavevectors, with the long-ranged forces of the Born charges. A mode's diffusivity sums its couplings to the others by the heat flux, and we gave that sum's delta function a Gaussian's standard deviation of 1.2 meV, which is four spacings of the lower half of the modes. The modes have Bose–Einstein statistics, and the structure is frozen at every temperature. Anharmonicity, the long free paths of sound waves, any electrons' heat and a film's interfaces are left out.", "known_error": "It usually reads low, and it failed its check on films. For about 55 bulk oxide glasses at room temperature, it gave a median 0.8 of the measured value, and 0.65 to 1.1 for eight in ten. About a quarter of those were measured as diffusivities, which we multiplied by our own heat capacities. For 19 oxide and nitride films the median was 0.8 too, but that range was 0.5 to 1.6, and it predicted the changes between one laboratory's films no better than assuming none. In–Zn and In–Ga–Zn oxides read 0.45 to 0.75, and no oxide of Hf or Zr could be checked. Other temperatures are nearly unchecked, and the cold values can be much lower still, as Si₃N₄'s was at 100 K.", "at_300_k_w_per_m_k": 1.1, "along_x_y_and_z_at_300_k_w_per_m_k": [1.1, 1.14, 1.05], "by_temperature_w_per_m_k": {"100 K": 0.491, "150 K": 0.719, "200 K": 0.887, "250 K": 1.01, "300 K": 1.1, "400 K": 1.21, "500 K": 1.27, "600 K": 1.31}}, "dielectric_response": {"method": "Perturbation theory in r²SCAN+rVV10 by our DFT code, on a shifted 2×2×2 mesh, with the ions' part from the harmonic modes at Γ. One soft mode can dominate that part in a cell.", "known_error": "These weren't themselves checked against measurements. In 356 oxide cells both constants were a median 2% above those of a method in VASP, whose static constant erred by about 25% against measured oxides. That one was 1.6 to 1.8 times too high for five of nine films with much La or Zr, and only 0.4 to 0.6 of the four highest measured constants, those of Nb₂O₅, SrTa₂O₆, LaLuO₃ and a bismuth borate.", "electronic_dielectric_constant": 5.12, "static_dielectric_constant": 25.0, "mean_born_charges_e": {"O": -2.57, "Ti": 4.93, "Zr": 5.5}}, "run_times": ["r²SCAN+rVV10 relaxation, perturbation theory with a field and Allen–Feldman sums in our DFT code (102 atoms): 530 s on 16 vCPUs (AMD EPYC)."]}